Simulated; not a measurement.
{"formula": "TlScSnF6", "space_group": "P3", "property": "refractive index and optical absorption", "method": {"name": "r²SCAN by independent particles, moved to HSE06's gap, without excitons, local fields, phonons or spin–orbit coupling", "program": "dft", "known_error": "In our tests on 54 crystals with direct gaps over 1.2 eV, it missed the refractive index measured below the gap by 3% on average, while Abbe numbers were about a quarter too high, and absorption near the edge was often only half the measured."}, "notes": ["Local fields would lower the index and the absorption most for light polarised perpendicular to its layers. In our tests on four layered semiconductors, that index less the one within the layers was 0.2 to 0.6 too high, so a large birefringence may be half the real one, and a small one many times too small or of the wrong sign. If p, d or f levels of Tl form a band edge, spin–orbit coupling mixes them, which can shrink the spread between polarisations.", "The onsets share the error of HSE06's gap. In our tests on ten halides of Tl or Pb, HSE06 without spin–orbit coupling missed the measured gap by 0.3 eV on average, either way.", "In our tests on five halides of Tl or Pb, HSE06's gap with the coupling was 0.4 to 1.0 eV narrower than the measured one.", "Coordinates of k are in the reciprocal axes of the conventional cell.", "The remaining notes are on the crystal's structure and ground state.", "The gap of a halide in r²SCAN is typically 25 to 35% too narrow, by our tests.", "With spin–orbit coupling a gap in r²SCAN is usually too narrow, so it needn't be nearer the real one than the gap without."], "caution": "Some of these results are doubtful; see the notes after them.", "structure": {"cell": {"a": 5.994, "c": 5.048}, "sites": [["Tl", "1a", 0, 0, 0], ["Sc", "1b", "1/3", "2/3", 0.4274], ["Sn", "1c", "2/3", "1/3", 0.4904], ["F", "3d", 0.1278, 0.7786, 0.631], ["F", "3d", 0.4788, 0.0139, 0.2161]], "relaxed_in": "r²SCAN", "starting_structure": "a calculated one from the Alexandria database"}, "values": {"refractive_index_at_long_wavelengths": 1.7, "electronic_permittivity": 2.9, "refractive_index_at_589_nm": 1.73, "refractive_index_at_589_nm_by_polarisation": {"across c": 1.75, "along c": 1.69}, "birefringence_at_long_wavelengths": 0.051, "birefringence_at_589_nm": 0.056, "abbe_number": 33, "onset_of_direct_absorption_at_1_per_μm_eV": 5.78, "onset_above_band_gap_eV": 0.14, "onset_of_direct_absorption_at_10_per_μm_eV": 5.87, "direct_absorption_at_589_nm_per_μm": 0, "efficiency_of_an_ideal_solar_cell_0.5_μm_thick_by_direct_absorption_percent": 0.0}, "ground_state": {"method": "r²SCAN", "program": "dft", "energy_above_hull_meV_per_atom": 65, "magnetic_order": "none"}, "notes_on_the_results": {"notes": ["Every transition is moved up by 0.76 eV, which makes the least direct gap 5.78 eV, as in HSE06. The band gap in HSE06 is 5.64 eV, and without phonons nothing is absorbed between the two.", "The transition across r²SCAN's least direct gap, at a point near k = (0.67, −0.33, 0.02), is allowed: its Kane energy 2|p|²/m is 2.40 eV, as a mean over polarisations (3.6 across c and 0.00 along c).", "Some polarisation reaches 1 per μm at 5.78 eV, and at 5.87 eV all of them do, a spread of 0.09 eV. By axis, it is first reached at 5.78 eV across c and 5.87 eV along c.", "Up to 13 eV, the mean ε₂, smoothed by 0.1 eV, has peaks of 4.1 at 7.0 eV, 4.3 at 9.1 eV and 2.2 at 11.0 eV.", "Spin–orbit coupling, which is left out, narrows the least direct gap by 0.17 eV, and may move the onsets by as much."]}, "run_times": {"this_property": ["HSE06 single point with band energies (9 atoms, 4×4×4 k-mesh, bands at 3 k-points): 25 s on 16 vCPUs (Intel Xeon).", "r²SCAN single point with independent-particle optics (9 atoms, 150 k-points, 77 bands, k·p interpolation between the k-points): 49 s on 4 vCPUs (Intel Xeon).", "r²SCAN single point with independent-particle optics (9 atoms, 150 k-points, 1 k-point for the optics, 25 empty bands): 27 s on 4 vCPUs (Intel Xeon).", "Together these used 12 vCPU-minutes."]}}